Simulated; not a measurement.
{"formula": "Na3AsS3", "space_group": "P2_13", "property": "second-order optical susceptibility", "method": {"name": "r²SCAN perturbation theory to third order, for the electrons at low frequency with the ions held", "program": "The DFT code, with our own scripts for the figures over directions", "known_error": "In our tests on 17 crystals with gaps over 1.5 eV in r²SCAN, a main entry was typically 15% from the one measured with infrared light and at worst 3 times it, in NaNO₂, and small entries were far rougher."}, "notes": ["The response has local fields but no excitons, and keeps r²SCAN's own gap, which is about 2.9 eV on its k-mesh, though a mesh can miss the band edges.", "d is half of χ⁽²⁾, in Voigt's notation with x, y and z along a, b and c. Symmetry, and Kleinman's at low frequency, gives the entries that aren't listed, and all change sign in the inverted crystal.", "A powder's d is Kurtz and Perry's root mean square over orientations, which ignores phase matching. The largest d is a size, without its sign.", "Miller's ratio is the powder's d over the cube of the mean linear susceptibility.", "A direction in square brackets is a lattice vector's.", "The remaining notes are on the crystal's structure and ground state.", "The gap in r²SCAN is typically 20 to 30% too narrow, by our tests."], "caution": "The crystal's structure or ground state is in some doubt; see the notes after the results.", "structure": {"cell": {"a": 8.533}, "sites": [["Na", "4a", 0.0814, 0.0814, 0.0814], ["Na", "4a", 0.3115, 0.3115, 0.3115], ["Na", "4a", 0.8183, 0.8183, 0.8183], ["As", "4a", 0.5278, 0.5278, 0.5278], ["S", "12b", 0.0016, 0.2245, 0.3948]], "relaxed_in": "r²SCAN", "starting_structure": "a measured one from the Crystallography Open Database"}, "values": {"powder_d_pm_per_V": 0.36, "largest_d_with_pump_and_harmonic_polarised_alike_pm_per_V": 0.49, "light_polarised_for_that_d": "along [111]", "d_pm_per_V": {"d14": 0.42}, "refractive_index": 2.037, "miller_ratio_pm_per_V": 0.011}, "ground_state": {"method": "r²SCAN", "program": "dft", "energy_above_hull_meV_per_atom": 0, "magnetic_order": "none"}, "notes_on_the_results": {"notes": ["The remaining notes are on the crystal's structure and ground state.", "Learned potentials relaxed some other structures of this formula and put them higher, and DFT didn't calculate them, so one may still be lower."]}, "run_times": {"this_property": ["r²SCAN DFPT Raman tensors and χ⁽²⁾ with their ground state (28 atoms, 3×3×3 k-mesh, further k-points of its own for the field's response): 86 s on 16 vCPUs (AMD EPYC)."]}}